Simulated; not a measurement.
{"formula": "Cs3IBr", "space_group": "P2_1/m", "property": "relaxed structure and formation energy", "method": {"name": "r²SCAN+rVV10", "program": "dft"}, "notes": ["A learned potential took the relaxation's first steps, and DFT finished it. No distortion of lower symmetry was looked for, except any that an order of spins or orbitals brings, so the crystal may be unstable against one.", "The values with spin–orbit coupling rest on a further run, with no atom moved and the spins started along c. All the others leave it out.", "The hull is built from a list of measured and predicted phases of these elements, in the same method. Most of those were relaxed by a learned potential and then loosely by DFT, which in a few left the potential's cell as it was.", "The states at the Fermi level are averaged over about 0.1 eV.", "A label such as Cs1 counts that element's sites, in the structure's order.", "The formation energy is relative to bcc Cs, solid I₂ and solid Br₂.", "Our list of phases has no other structure of this formula, so none was compared.", "Without a U, r²SCAN+rVV10 can turn an insulating oxide or halide with moments into a metal."], "caution": "Some of these results are doubtful; see the notes after them.", "values": {"formation_energy_eV_per_atom": -1.469, "energy_above_hull_meV_per_atom": 76, "cohesive_energy_eV_per_atom": 2.52, "band_gap_eV": 0.0, "states_at_fermi_level_per_eV_per_atom": 0.21, "unenhanced_sommerfeld_coefficient_mJ_per_K2_per_mol_of_atoms": 0.49, "density_g_per_cm3": 3.19, "volume_Å3_per_atom": 62.95, "magnetic_order": "ferromagnetic", "kind_of_order_is_decided_in_this_method": false, "net_moment_μB_per_formula_unit": 0.31, "formation_energy_with_spin_orbit_eV_per_atom": -1.464, "band_gap_with_spin_orbit_eV": 0.0, "states_at_fermi_level_with_spin_orbit_per_eV_per_atom": 0.21, "dimensions_of_bonding": 3, "is_polar": false, "nearest_neighbours_Å": {"Cs–Br": 3.63, "Cs–I": 3.82}, "neighbours": {"Cs1": "1 Br at 3.64 Å and 3 I (2 at 3.82 and 1 at 3.83 Å) [CsBrI₃, all to one side, with angles of 75, 83, 87 and 136°]", "Cs2": "3 Br (1 at 3.63 and 2 at 3.64 Å) [CsBr₃, with angles of 88 and 93°]", "Cs3": "2 Br at 3.66 Å and 3 I (2 at 3.84 and 1 at 3.86 Å)", "I": "6 Cs at 3.82 to 3.86 Å", "Br": "6 Cs (1 at 3.63, 3 at 3.64 and 2 at 3.66 Å)"}, "lowest_mixture_of_other_formulas": [{"formula": "CsBr", "space_group": "Pm-3m", "share_of_atoms": 0.4, "formation_energy_eV_per_atom": -2.06, "structure_is_from": "the Materials Project"}, {"formula": "CsI", "space_group": "Pm-3m", "share_of_atoms": 0.4, "formation_energy_eV_per_atom": -1.802, "structure_is_from": "the Materials Project"}, {"formula": "Cs", "share_of_atoms": 0.2}], "energy_above_that_mixture_meV_per_atom": 76}, "structure": {"cell": {"a": 9.24, "b": 5.044, "c": 13.94, "beta": 104.31}, "sites": [["Cs", "2e", 0.0055, 0.25, 0.3245], ["Cs", "2e", 0.2625, 0.25, 0.9926], ["Cs", "2e", 0.4848, 0.25, 0.6785], ["I", "2e", 0.7496, 0.25, 0.5031], ["Br", "2e", 0.6288, 0.25, 0.1642]], "relaxed_in": "r²SCAN+rVV10", "before_relaxation": {"source": "a calculated one from the Alexandria database", "space_group": "P2_1/m", "cell": {"a": 9.407, "b": 5.262, "c": 13.984, "beta": 103.75}, "sites": [["Cs", "2e", 0.0079, 0.25, 0.3227], ["Cs", "2e", 0.2606, 0.25, 0.9941], ["Cs", "2e", 0.4723, 0.25, 0.6746], ["I", "2e", 0.7535, 0.25, 0.5086], ["Br", "2e", 0.6299, 0.25, 0.1633]]}}, "notes_on_the_results": {"notes": ["The magnetic order is undecided, since no order with opposed spins was tried. DFT often gives a metal weak moments that the real one lacks, so this one's may not be real.", "Its electrons could fill whole bands, but these overlap the next by at least 1.22 eV."], "on_the_method": {"known_error": "On compounds with a large volume per atom in our tests, it missed measured formation enthalpies by 0.06 eV per atom and volumes by 1.7% on average. Its competing phases and elements may have used any of our builds. Put on one zero, their energies agreed within 0.13 meV per atom in nine of ten, but about one magnetic run in fifty ended in another state."}}, "run_times": {"relaxation_and_ground_state": ["The learned potential PET-MAD, first guess at the structure, which DFT may not use (10 atoms): 11 s on 4 vCPUs (AMD EPYC).", "r²SCAN+rVV10 single point, 2 runs (10 atoms): 17 s (48 k-points, light settings) and 34 s (18 k-points, spin-polarised) on 4 vCPUs (Intel Xeon).", "r²SCAN+rVV10 single point, 2 runs (10 atoms, 48 k-points, spin-polarised, light settings): 12 to 15 s each on 16 vCPUs (Intel Xeon).", "r²SCAN+rVV10 relaxation, 3 runs (10 atoms): from 48 s (60 k-points, spin-polarised, 6 steps) to 2.6 min (150 k-points, spin-polarised, 2 steps) on 16 vCPUs (Intel Xeon), summing to 4.6 min.", "r²SCAN+rVV10 single point with band energies (10 atoms, 150 k-points, bands at 126 k-points, spin-polarised): 87 s on 16 vCPUs (Intel Xeon).", "r²SCAN+rVV10 single point with density of states (10 atoms, 36 k-points, 288-point k-mesh for the density of states, spin-polarised): 23 s on 16 vCPUs (Intel Xeon).", "r²SCAN+rVV10+SOC single point with density of states (10 atoms, 36 k-points, 288-point k-mesh for the density of states): 2.0 min on 16 vCPUs (Intel Xeon).", "Together these used 2.4 vCPU-hours."]}}